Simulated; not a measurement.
{"material": "amorphous La₂Si₂O₇", "defect": "B in place of Si", "method": "These results are calculated by density functional theory, in the hybrid HSE06 unless a key names another functional. The film is modelled by 6 periodic cells, with no surface, which were chosen from 8 for a low energy, a wide gap and few dangling bonds. First the learned potential PET-MAD-S 1.6 quenched them from the melt at about 70 K/ps, with springs to keep hot anions from pairing. r²SCAN then aged each by keeping whichever of over 100 local disturbances lowered it, and r²SCAN+rVV10 relaxed it to zero stress. Plain r²SCAN then relaxed its atoms once more. Each site is a random Si atom of a cell. The film only relaxes about the defect, and isn't melted or annealed with it, so an impurity that was there during growth may be bonded otherwise. Our plane-wave PAW DFT code relaxed each charge at fixed volume and spin, first in r²SCAN (500 eV) from distorted starts and from the neighbouring charges' structures, and then in HSE06 (450 eV) from the best of those, at Γ. Spin–orbit coupling and zero-point motion are left out. Charged cells have Kumagai and Oba's correction, and vertical levels that of Gake et al., both in our own code, with the film's dielectric constants from perturbation theory in r²SCAN, at Γ in one to three of its cells.", "known_error": "In our tests, mostly on vacancies, H and main-group guests in oxides and nitrides, a site's thermodynamic level in HSE06 moved by 0.05 eV in VASP at the same structures (root mean square), by 0.2 in a cell four times as large, and by 0.2 with 60% more starts, which moved a mean of six sites by 0.1. Most hardly moved, and a few by 1 eV or more. Those starts moved HSE06's vertical levels by 0.4 eV, and formation energies in both HSE06 and r²SCAN by 0.2, apart from two sites in Si₃N₄. Where we compared them, HSE06's gaps of such cells lay from about 1.5 eV under measured ones (SiO₂ and AlN) to about 1 over (Nb₂O₅), so whether a level near an edge is in a real film's gap isn't settled.", "check_against_measurements": "In HSE06, eleven vertical levels in amorphous oxides were 0.9 eV from measured absorption, photoemission and detrapping energies (root mean square), which misses our bar of 0.6, though an absorption also has the attraction that these leave out. The error in a change was 1.2 eV, against 2.1 for predicting none. HSE06's thermodynamic levels in two silicate glasses failed against redox potentials in melts: under 80% of pairs were in order, and changes were worse than predicting none. A melt compensates each charge and these cells don't, and the errors follow the defect's charge, by about 1 eV for each unit.", "definitions": "A level is the Fermi level at which two relaxed charges are equal in energy, whatever barrier lies between them. A vertical level keeps the atoms of its first charge, and has no attraction between electron and hole. Each method's edges are its own highest filled and lowest empty levels of the same cell with nothing added. They can be tail states, and they and the film's own traps can lie on the miscoordinated atoms that a fast quench leaves. U is the level at which a charge gains an electron less that at which it loses one. It is given only at sites where every carrier is on or beside the defect, and the spin on the B changes in both steps with no bond between anions made or broken, so its mean needn't be the difference of the mean levels. A carrier counts as spread if under about half of it lies in a sphere of 15 atoms' volume. So small a cell can't hold a shallow, hydrogen-like state. A state with no unpaired electron is spin-restricted. Each method has its own state of each charge, which is the lowest that it found, except that one with a spread carrier has to be 0.7 eV lower to count, and one with a carrier trapped elsewhere 0.5 eV. Charges that weren't tried can be lower, as the film itself can trap further carriers. A bond is any contact within 0.45 Å of the covalent radii's sum that no third atom bridges at over 80°. Formation energies have the Fermi level at the method's own valence edge, and exchange atoms with α-rhombohedral B and Si. They leave out what the glass itself gained, where undoing the defect shows a gain. If the B held all the change, its formal valence would be the charge plus 4. An atom's spin or share is that in its Voronoi cell.", "charges_tried": ["0", "−1"], "site": "6 of 6", "place_angstrom": [7.84, 6.48, 6.12], "bonds_of_the_Si_that_was_there_in_r2scan": "O at 1.60, O at 1.61, O at 1.65, O at 1.66 Å", "the_host_cells_atoms_by_number_of_bonds_in_r2scan": {"La": {"6": 3, "7": 9, "8": 8}, "O": {"2": 5, "3": 45, "4": 20}, "Si": {"4": 20}}, "structure_before_relaxing_made_from_the_r2scan_host": {"lattice_angstrom": [[11.977, -0.311, 0.285], [-0.309, 11.547, -0.32], [0.277, -0.315, 11.584]], "positions_angstrom": {"La1": [6.48, 7.74, 9.42], "La2": [6.66, 2.02, 5.07], "La3": [6.73, 9.96, 1.28], "La4": [5.47, 8.17, 4.59], "La5": [9.79, 0.38, -0.18], "La6": [0.75, 9.2, 0.28], "La7": [9.28, 1.43, 8.03], "La8": [9.36, 7.27, 3.29], "La9": [0.95, -0.21, 9.03], "La10": [10.35, 4.17, 1.32], "La11": [0.18, 10.12, 3.99], "La12": [3.38, 5.8, 7.99], "La13": [4.55, 1.27, 8.06], "La14": [1.19, 6.81, 2.99], "La15": [9.71, 8.81, 7.21], "La16": [10.14, 1.26, 3.69], "La17": [2.3, 3.26, 2.92], "La18": [10.43, 4.46, 5.61], "La19": [10.85, 5.68, 9.47], "La20": [4.13, 1.22, 0.53], "O21": [10.9, 0.72, 9.35], "O22": [4.3, 6.11, 5.93], "O23": [7.11, 6.42, 4.7], "O24": [6.88, 0.84, 7.22], "O25": [5.88, 3.31, 6.88], "O26": [1.76, 9.28, 9.64], "O27": [8.2, 0.31, 10.0], "O28": [4.76, 9.42, 2.6], "O29": [12.27, -0.19, 2.82], "O30": [6.24, 9.87, 10.7], "O31": [9.47, 3.77, 10.65], "O32": [1.03, 2.46, 6.84], "O33": [11.06, 7.54, 11.03], "O34": [10.6, 5.21, 3.43], "O35": [10.61, 9.65, 9.42], "O36": [6.36, 10.16, 8.28], "O37": [7.37, 7.7, 7.06], "O38": [9.0, 10.79, 2.36], "O39": [4.6, 4.47, 3.8], "O40": [3.07, 10.6, 7.9], "O41": [2.05, 1.42, 4.75], "O42": [12.03, 2.73, 4.66], "O43": [4.12, 8.09, 8.87], "O44": [1.0, 4.77, 1.53], "O45": [1.9, 1.77, 1.2], "O46": [6.54, 0.85, 1.4], "O47": [1.96, 8.95, 2.43], "O48": [4.11, 1.54, 3.18], "O49": [1.06, 5.03, 7.97], "O50": [8.48, 10.72, 6.93], "O51": [2.17, 5.01, 4.57], "O52": [11.52, 7.1, 7.72], "O53": [6.55, 3.22, 2.64], "O54": [7.26, 5.24, 10.86], "O55": [7.47, 9.0, 3.43], "O56": [11.27, 1.8, 1.48], "O57": [9.02, 2.71, 5.3], "O58": [3.42, 3.42, 8.47], "O59": [4.2, 3.59, 1.38], "O60": [4.5, 0.99, 5.71], "O61": [8.79, 9.69, -0.13], "O62": [8.8, 2.25, 1.72], "O63": [9.44, 6.7, 5.76], "O64": [9.03, 7.57, 9.39], "O65": [5.59, 0.6, 10.04], "O66": [7.43, 3.43, 8.99], "O67": [1.95, 6.67, 11.94], "O68": [12.51, -0.58, 11.76], "O69": [2.17, 8.09, 7.31], "O70": [0.2, 9.83, 6.65], "O71": [2.98, 1.52, 10.12], "O72": [0.68, 7.87, 5.06], "O73": [5.75, 5.52, 8.5], "O74": [10.85, 3.44, 7.93], "O75": [9.69, 9.52, 4.64], "O76": [3.6, 6.93, 3.56], "O77": [2.86, 10.77, 3.8], "O78": [0.92, 2.81, 9.33], "O79": [5.92, 5.64, 1.75], "O80": [5.99, 10.03, 5.71], "O81": [2.6, 4.29, 10.76], "O82": [3.07, 10.71, 0.98], "O83": [12.04, 4.78, 11.23], "O84": [7.89, 5.05, 6.98], "O85": [8.52, 6.01, 1.39], "O86": [11.41, 8.09, 2.69], "O87": [8.15, 0.09, 4.7], "O88": [11.52, 0.4, 5.7], "O89": [6.63, 7.78, 0.38], "O90": [7.19, 2.75, 11.6], "Si91": [0.62, 1.9, 5.38], "Si92": [2.9, 9.1, 8.48], "Si93": [7.22, 2.29, 1.43], "Si94": [6.64, 4.35, 7.83], "Si95": [7.87, 3.77, 10.53], "Si96": [0.68, 8.25, 6.63], "Si97": [6.78, -0.47, 9.98], "Si98": [3.25, 9.93, 2.38], "Si99": [8.46, 10.24, 3.81], "Si100": [5.3, 4.27, 2.32], "Si101": [7.05, 6.28, 0.76], "Si102": [0.5, 1.01, 1.19], "Si103": [1.53, 5.15, 11.66], "Si104": [9.93, 8.52, 10.4], "Si105": [0.46, 3.54, 7.94], "Si106": [3.66, 5.65, 4.53], "Si107": [6.85, 10.77, 6.81], "Si108": [3.55, 0.76, 4.46], "Si109": [2.51, 3.01, 9.75], "B110": [7.84, 6.48, 6.12]}}, "gap_in_hse06_ev": 5.77, "gap_in_r2scan_ev": 4.46, "levels": [{"charges": "0/−1", "above_valence_edge_in_hse06_ev": 1.37, "below_conduction_edge_in_hse06_ev": 4.4, "above_valence_edge_in_r2scan_ev": 0.51, "notes_on_hse06": ["Here the spin changes on the atoms beside the B, and hardly on the B itself."]}], "vertical_levels": [{"from_charge": "0", "to_charge": "−1", "above_valence_edge_in_hse06_ev": 3.36, "below_conduction_edge_in_hse06_ev": 2.4}], "states_in_hse06": [{"charge": "0", "unpaired_electrons": 1, "carriers": "on or beside the defect", "lowest_of_the_charges_tried_at_fermi_levels": "below 1.37 eV", "formation_energy_in_r2scan_ev": 3.37, "bonds_of_the_added_B": "O at 1.42, O at 1.48, O at 1.50, O at 1.50 Å", "atoms_with_most_spin": [{"atom": "O23", "spin": 0.73, "from_the_added_atom_angstrom": 1.5, "bonds": "B at 1.48, La at 2.56 Å"}, {"atom": "O63", "spin": 0.26, "from_the_added_atom_angstrom": 1.5, "bonds": "B at 1.50, La at 2.45, La at 2.52, La at 2.54 Å"}], "other_minima": [{"uncorrected_energy_over_this_in_hse06_ev": 0.12, "unpaired_electrons": 1}], "unpaired_electrons_tried_in_either_method": [1], "starts": {"HSE06": 3, "r²SCAN": 12}, "largest_force_ev_per_angstrom": 0.021, "relaxed_positions_of_atoms_that_moved_over_0.15_angstrom": {"La15": [9.59, 8.72, 7.17], "La18": [10.19, 4.5, 5.6], "O23": [7.21, 6.24, 4.99], "O25": [6.02, 3.39, 6.83], "O52": [11.41, 7.04, 7.6], "O63": [9.19, 6.73, 5.64], "O84": [8.01, 5.21, 7.08], "B110": [7.86, 6.48, 6.29]}}, {"charge": "−1", "unpaired_electrons": 0, "lowest_of_the_charges_tried_at_fermi_levels": "above 1.37 eV", "formation_energy_in_r2scan_ev": 3.88, "correction_included_in_hse06_ev": 0.19, "bonds_of_the_added_B": "O at 1.35, O at 1.37, O at 1.41 Å", "other_minima": [{"uncorrected_energy_over_this_in_hse06_ev": 0.08, "unpaired_electrons": 0}], "unpaired_electrons_tried_in_either_method": [0], "starts": {"HSE06": 2, "r²SCAN": 8}, "largest_force_ev_per_angstrom": 0.015, "relaxed_positions_of_atoms_that_moved_over_0.15_angstrom": {"La1": [6.54, 7.7, 9.28], "La5": [9.77, 0.31, -0.04], "La7": [9.25, 1.54, 8.3], "La18": [10.12, 4.55, 5.7], "La19": [10.65, 5.57, 9.37], "O21": [10.88, 0.72, 9.5], "O23": [7.24, 6.57, 4.74], "O25": [6.21, 3.51, 6.7], "O31": [9.35, 3.53, 10.56], "O37": [7.44, 7.75, 6.84], "O57": [8.93, 2.77, 5.12], "O63": [9.34, 6.88, 5.69], "O66": [7.12, 3.22, 9.11], "O73": [5.94, 5.56, 8.4], "O84": [8.47, 4.8, 7.57], "O90": [7.07, 2.68, 11.7], "Si94": [6.93, 4.37, 7.86], "Si95": [7.74, 3.62, 10.56], "B110": [7.95, 6.99, 5.81]}}]}